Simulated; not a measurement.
{"formula": "Fe2Ta2O7", "space_group": "C2/m", "property": "electric field gradients and quadrupole couplings", "method": {"name": "r²SCAN+U (U = 2.5 eV on Fe)", "program": "dft", "known_error": "In our tests on 74 crystals, none a known magnet or with a U, 83 quadrupole couplings lay typically 10% from the measured ones, but small ones can be far off, and in four salts with nearly degenerate d orbitals Fe's Mössbauer splittings were mostly 1.6 to 3 times too large."}, "notes": ["The gradients are for atoms at rest. Vzz is the tensor's principal value of largest size. A coupling is the size of eQVzz/h, for the isotope's tabulated quadrupole moment Q (Stone, IAEA, INDC(NDS)-0833, 2021). A site's number counts its element's sites in the structure's order.", "Spin–orbit coupling is left out, which can move the gradients at and beside Ta. In our tests it moved some heavy elements' by next to nothing, and Bi's in Bi₂Se₃ by over half.", "The gradients are those of the magnetic state, whose order, uneven filling of the orbitals or slight distortion can give a site a gradient or an asymmetry that the structure's symmetry forbids. Where it makes a site's atoms differ, the largest is given. An NQR line leaves out the hyperfine field of that order, which would split it.", "The remaining notes are on the crystal's structure and ground state.", "In our tests on oxides, the gap in r²SCAN with a U missed measured ones by 0.5 eV on average, and was about as often too wide as too narrow.", "r²SCAN+U can choose the wrong magnetic order, or give one to a crystal that really has none."], "caution": "Some of these results are doubtful; see the notes after them.", "values": {"sites": {"Fe": {"Vzz_1e21_V_per_m2": 17.6, "asymmetry": 0.47}, "Ta": {"Vzz_1e21_V_per_m2": -5.95, "asymmetry": 0.02, "isotope": "181Ta", "quadrupole_coupling_size_MHz": 456, "highest_NQR_line_MHz": 97.7}, "O1": {"Vzz_1e21_V_per_m2": 1.08, "asymmetry": 0.73, "Vzz_axis": "towards a neighbouring Ta", "isotope": "17O", "quadrupole_coupling_size_MHz": 0.667, "highest_NQR_line_MHz": 0.185}, "O2": {"Vzz_1e21_V_per_m2": 1.36, "asymmetry": 0.42, "Vzz_axis": "at 27° to its shortest bond (to Ta)", "isotope": "17O", "quadrupole_coupling_size_MHz": 0.842, "highest_NQR_line_MHz": 0.245}, "O3": {"Vzz_1e21_V_per_m2": 2.07, "asymmetry": 0.83, "Vzz_axis": "at 58° to its shortest bond (to Ta)", "isotope": "17O", "quadrupole_coupling_size_MHz": 1.28, "highest_NQR_line_MHz": 0.349}}}, "structure": {"cell": {"a": 6.547, "b": 8.994, "c": 5.28, "beta": 99.46}, "sites": [["Fe", "4g", 0, 0.3075, 0], ["Ta", "4i", 0.2593, 0, 0.3881], ["O", "2c", 0, 0, 0.5], ["O", "4i", 0.4333, 0, 0.7202], ["O", "8j", 0.2309, 0.1725, 0.1962]], "relaxed_in": "r²SCAN+U (U = 2.5 eV on Fe)", "starting_structure": "a calculated one from the Alexandria database"}, "ground_state": {"method": "r²SCAN+U", "program": "dft", "energy_above_hull_meV_per_atom": 84, "magnetic_order": "antiferromagnetic"}, "notes_on_the_results": {"notes": ["By Löwdin's projections, O1's p orbital along the axis of Vzz holds 1.60 electrons, and the two across it 1.67 each on average; O2's p orbital along the axis of Vzz holds 1.66 electrons, and the two across it 1.71 each on average; O3's p orbital along the axis of Vzz holds 1.66 electrons, and the two across it 1.70 each on average. These counts move charge from anions to cations, so they compare only between sites with like neighbours, and to about 0.03 electron. In our tests an imbalance of under 0.2 electron followed the gradient poorly.", "Where the asymmetry is near 1, Vzz's sign and axis say little.", "The remaining notes are on the crystal's structure and ground state.", "The lowest calculated mixture of competing phases rests on the fitted energy of Fe, with which that metal's compounds are usually off by 0.1 eV for each of its atoms, and seldom by over 0.3. Alloys and other metal-rich compounds of Fe are left out in r²SCAN+U, and one of them might lower the mixture.", "The electrons with a U may settle in several states, and this is the lowest that a search found in this cell."]}, "run_times": {"this_property": ["r²SCAN+U single point with electric field gradients (22 atoms, 144 k-points, spin-polarised): 63 s on 16 vCPUs (Intel Xeon).", "r²SCAN+U single point (22 atoms, 144 k-points, spin-polarised): 29 s on 16 vCPUs (Intel Xeon).", "Together these used 25 vCPU-minutes."]}}